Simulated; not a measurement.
{"formula": "Sr3GeO", "space_group": "Imma", "property": "electronic permittivity and Born charges", "method": {"name": "HSE06 perturbation theory, with the ions held, on the structure from r²SCAN+rVV10", "program": "dft", "known_error": "In our tests of HSE06 on 19 crystals without moments, the electronic permittivity was typically 2% from the measured one, and at worst 35% too low."}, "notes": ["The indices and the reflectance, at normal incidence, hold well below the gap and above the vibrations, and the polarisability is by Clausius and Mossotti's relation. A single permittivity is a mean over directions, and the single index and the reflectance follow from the mean electronic permittivity. The principal indices are listed lowest first, and the birefringence is their spread.", "Tensors have x along a and y in the plane of a and b, and a Born tensor is that of the atom at its site's listed position, with a row for each direction of the field. An element's sites are numbered in the structure's order.", "The structure's stability wasn't tested in HSE06.", "The remaining notes are on the crystal's structure and ground state.", "A measured crystal that otherwise matches it is reported with a distortion to a lower symmetry, which the calculated one lacks."], "caution": "Some of these results are doubtful; see the notes after them.", "structure": {"cell": {"a": 7.086, "b": 10.046, "c": 7.129}, "sites": [["Sr", "4e", 0, 0.25, 0.061], ["Sr", "8g", 0.25, 0.5316, 0.25], ["Ge", "4e", 0, 0.25, 0.5044], ["O", "4a", 0, 0, 0]], "relaxed_in": "r²SCAN+rVV10", "starting_structure": "a guess, made by putting other elements into another crystal's structure, and relaxing or resizing it with learned potentials"}, "values": {"electronic_permittivity": 11.5, "refractive_index": 3.39, "principal_refractive_indices": [3.341, 3.4, 3.438], "birefringence": 0.097, "reflectance_below_the_gap": 0.297, "electronic_polarisability_Å3_per_formula_unit": 23.6, "electronic_permittivity_tensor": [[11.6, 0, 0], [0, 11.2, 0], [0, 0, 11.8]], "born_charges_e": [{"site": "Sr1", "mean": 2.25, "tensor": [[2.52, 0, 0], [0, 1.81, 0], [0, 0, 2.43]]}, {"site": "Sr2", "mean": 2.31, "tensor": [[2.25, 0, -0.43], [0, 2.43, 0], [-0.41, 0, 2.26]]}, {"site": "Ge", "mean": -3.73, "tensor": [[-3.83, 0, 0], [0, -3.54, 0], [0, 0, -3.81]]}, {"site": "O", "mean": -3.15, "tensor": [[-3.18, 0, 0], [0, -3.13, 0.04], [0, 0.09, -3.15]]}]}, "ground_state": {"method": "r²SCAN+rVV10", "program": "dft", "energy_above_hull_meV_per_atom": 0, "magnetic_order": "none"}, "notes_on_the_results": {"notes": ["Where the gap without exact exchange is narrow or closed, as it is here, HSE06's electronic permittivity can be far off.", "The remaining notes are on the crystal's structure and ground state.", "In r²SCAN+rVV10, a gap as narrow as this crystal's is often half the real one, or less."]}, "run_times": {"this_property": ["HSE06 single point (10 atoms, 3×3×3 k-mesh): 16 s on 16 vCPUs (AMD EPYC).", "HSE06 DFPT permittivity and Born charges with their ground state (10 atoms, 3×3×3 k-mesh, 8×8×8 non-uniform k-mesh for the field's response in a reduced basis, 3×3×3 k-mesh for the exact exchange in that response): 19 min on 32 vCPUs (AMD EPYC).", "Together these used 10 vCPU-hours."]}}